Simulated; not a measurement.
{"formula": "Sr2CaRuO6", "space_group": "P2_1/c", "property": "magnetic moments under pressure", "method": {"name": "r²SCAN, from cells of slightly less and more volume with the shape and atoms relaxed, at 0 K", "program": "dft", "known_error": "In our tests of r²SCAN on three strongly magnetic metals, the net moment's fall with pressure was within 12% of the measured one in two of them, but three times too small in YFe₂, and in 29 crystals whose d ln m/d ln V was 1 or more, another meta-GGA found no magnetic order in half, and typically differed by a factor of two in the rest."}, "notes": ["The remaining notes are on the crystal's structure and ground state.", "Without a U, r²SCAN can turn an insulating oxide or halide with moments into a metal.", "r²SCAN can give a metal moments that are too large, or that the real one lacks, and can choose the wrong order."], "caution": "The crystal's structure or ground state is in some doubt; see the notes after the results.", "structure": {"cell": {"a": 5.737, "b": 5.834, "c": 9.93, "beta": 124.93}, "sites": [["Sr", "4e", 0.2594, 0.0438, 0.7492], ["Ca", "2a", 0, 0, 0], ["Ru", "2d", 0.5, 0, 0.5], ["O", "4e", 0.1952, 0.0215, 0.2724], ["O", "4e", 0.2721, 0.6906, 0.0402], ["O", "4e", 0.3584, 0.2329, 0.0436]], "relaxed_in": "r²SCAN", "starting_structure": "a calculated one from the Alexandria database"}, "values": {"log_moment_slope_with_log_volume": 0.08, "hydrostatic_bulk_modulus_GPa": 125}, "ground_state": {"method": "r²SCAN", "program": "dft", "energy_above_hull_meV_per_atom": 0, "magnetic_order": "ferromagnetic", "kind_of_order_is_decided_in_this_method": false}, "notes_on_the_results": {"notes": ["With 2% less and more volume (steps of 0.02 in ln V), and the shape and atoms relaxed, in the same magnetic order, the pressure changes by +2.61 and −2.38 GPa, which is a bulk modulus of 125 GPa. Each 1% of volume changes a by 0.31%, b by 0.38% and c by 0.30%, and the angles too.", "The integral of the spin density's size, which is 0.21 μB per atom, changes by −0.16% when squeezed and by +0.17% when stretched, so d ln m/d ln V is 0.08. The net moment doesn't change.", "The remaining notes are on the crystal's structure and ground state.", "The magnetic order is undecided, since the lowest states are too close to rank with confidence.", "The ground state leaves out spin–orbit coupling, which is strong on Ru, and can change or remove the moments, and with them the order and any gap."]}, "run_times": {"this_property": ["r²SCAN relaxation in a fixed cell, 9 runs (20 atoms, 350 k-points, spin-polarised): from 76 s (2 steps) to 3.3 min (4 steps) on 16 vCPUs (Intel Xeon), summing to 20 min."]}}